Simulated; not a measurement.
{"formula": "Na3Bi2NpSe6", "space_group": "C2/m", "property": "altermagnetism and spin splitting", "method": {"name": "r²SCAN+rVV10", "program": "dft", "known_error": "Its classing of a given order agreed with a second analysis for all 137 antiferromagnets in our tests, so it is as sure as the calculated order and structure."}, "notes": ["These values belong to the calculated collinear order, which may well not be the real one, and another order would have others.", "The values leave out spin–orbit coupling.", "The remaining notes are on the crystal's structure and ground state.", "A partly filled 5f shell has several states in r²SCAN, and a calculation can end in one that is up to 0.1 eV per atom above the lowest, with another gap and another ranking of the magnetic orders.", "The moments on neptunium are the spins alone, without the orbital moment, which opposes the spin and is usually as large or larger. The real moments on neptunium, and their order, may be quite different, or they may vanish.", "r²SCAN puts the filled 5f levels of neptunium too high and the empty ones too low, so the real gap may be much wider than r²SCAN's.", "The ground state's band edges weren't searched for again with spin–orbit coupling, so its gap with that may be too wide. The ground state's two gaps alone don't show whether spin–orbit coupling has inverted the bands.", "With spin–orbit coupling a gap in r²SCAN+rVV10 is usually too narrow, unless the bands are inverted, so it needn't be nearer the real one than the gap without.", "r²SCAN+rVV10 can choose the wrong magnetic order, or give one to a crystal that really has none."], "caution": "The crystal's structure or ground state is in some doubt; see the notes after the results.", "structure": {"cell": {"a": 7.263, "b": 12.581, "c": 7.364, "beta": 109.16}, "sites": [["Na", "2a", 0, 0, 0], ["Na", "4g", 0, 0.3297, 0], ["Bi", "4h", 0, 0.1663, 0.5], ["Np", "2d", 0, 0.5, 0.5], ["Se", "4i", 0.2477, 0, 0.7431], ["Se", "8j", 0.2469, 0.3333, 0.7413]], "relaxed_in": "r²SCAN+rVV10", "starting_structure": "a calculated one from the Alexandria database"}, "values": {"is_altermagnet": false, "largest_spin_moment_within_a_sphere_μB": 3.74}, "ground_state": {"method": "r²SCAN+rVV10", "program": "dft", "energy_above_hull_meV_per_atom": 0, "magnetic_order": "antiferromagnetic", "kind_of_order_is_decided_in_this_method": false}, "notes_on_the_results": {"notes": ["In the calculated order, spins are opposed in 2/3 of the Np–Np pairs at 7.26 Å and in all at 7.36 Å. The real crystal's pattern can be another.", "It isn't an altermagnet, since a translation takes one spin's atoms to the other's, which makes the two spins' bands the same at every k-point. None of the orders that were searched is one.", "The remaining notes are on the crystal's structure and ground state.", "Its orders lie further apart than couplings of spins could put them, mostly by their fillings of the 5f orbitals, so the order is in doubt."]}}